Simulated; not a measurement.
{"formula": "MnSe", "space_group": "P4/nmm", "property": "relaxed structure and formation energy", "method": {"name": "r²SCAN+rVV10", "program": "dft", "known_error": "On layered crystals in our tests, it missed measured formation enthalpies by 0.08 eV per atom and volumes by 1.9% on average. Its competing phases and elements may have used any of our builds. Put on one zero, their energies agreed within 0.13 meV per atom in nine of ten, but about one magnetic run in fifty ended in another state."}, "notes": ["A learned potential took the relaxation's first steps, and DFT finished it. No distortion of lower symmetry was looked for, except any that an order of spins or orbitals brings, so the crystal may be unstable against one.", "The hull is built from a list of measured and predicted phases of these elements, in the same method. Most of those were relaxed by a learned potential and then loosely by DFT, which in a few left the potential's cell as it was.", "In our tests the cohesive energies of 22 transition metals missed by 0.4 eV per atom on average, and a compound carries its elements' errors in proportion.", "The formation energy is relative to antiferromagnetic δ-Mn (lower in r²SCAN+rVV10 than its usual form) and trigonal Se.", "Without a U, the gap in r²SCAN+rVV10 of a compound with moments on an open d shell can be several times too narrow.", "r²SCAN+rVV10 can choose the wrong magnetic order, or give one to a crystal that really has none."], "caution": "Some of these results are doubtful; see the notes after them.", "structure": {"origin_choice": 2, "cell": {"a": 4.218, "c": 5.204}, "sites": [["Mn", "2a", 0.75, 0.25, 0], ["Se", "2c", 0.25, 0.25, 0.2668]], "relaxed_in": "r²SCAN+rVV10", "before_relaxation": {"source": "a calculated one from the Materials Project", "space_group": "P4/nmm", "origin_choice": 2, "cell": {"a": 3.613, "c": 6.246}, "sites": [["Mn", "2a", 0.75, 0.25, 0], ["Se", "2c", 0.25, 0.25, 0.2497]]}}, "values": {"formation_energy_eV_per_atom": -0.877, "energy_above_hull_meV_per_atom": 53, "cohesive_energy_eV_per_atom": 3.96, "band_gap_eV": 1.6, "gap_is_direct": false, "least_direct_gap_eV": 2.22, "density_g_per_cm3": 4.8, "volume_Å3_per_atom": 23.15, "magnetic_order": "antiferromagnetic", "kind_of_order_is_decided_in_this_method": true, "net_moment_μB_per_formula_unit": 0.0, "dimensions_of_bonding": 2, "is_polar": false, "nearest_neighbours_Å": {"Mn–Se": 2.53}, "neighbours": {"Mn": "4 Se at 2.53 Å and 4 Mn at 2.98 Å [MnSe₄ tetrahedron]", "Se": "4 Mn at 2.53 Å"}, "lowest_mixture_of_other_formulas": [{"formula": "Mn5Se4", "space_group": "I4/m", "share_of_atoms": 0.562, "formation_energy_eV_per_atom": -0.682, "structure_is_by_analogy": true}, {"formula": "Mn3Se4", "space_group": "P-1", "share_of_atoms": 0.438, "formation_energy_eV_per_atom": -0.796, "structure_is_by_analogy": true}], "energy_above_that_mixture_meV_per_atom": -145}, "measured": ["Measured on MnSe (NaCl type, Fm-3m): band gap 2.5 eV.", "Measured on MnSe (F-43m): band gap 3.4 eV (film).", "Measured on MnSe (Fm-3m): cohesive energy 680 kJ/mol, or 3.52 eV per atom (heats of formation).", "Measured on MnSe (α, Fm-3m): cohesive energy 697.5 kJ/mol (298 K, mass spectrometry).", "Measured on MnSe (Fm-3m): cohesive energy 680 kJ/mol (heats of formation).", "Measured on MnSe (cubic, Fm-3m): density 5.59 g/cm³ (288 K).", "Measured on MnSe (Fm-3m): density 5.45 g/cm³.", "Measured on MnSe (Fm-3m): density 5.55 g/cm³ (288 K).", "Measured on MnSe (Fm-3m): formation enthalpy -156 kJ/mol (give or take 0.054, at 298 K, by Knudsen effusion).", "Measured on MnSe (Fm-3m): formation enthalpy -37 kcal/mol (298 K).", "Measured on MnSe (P63mc): volume 24.70 Å³/atom (diffraction)."], "notes_on_the_results": {"notes": ["The crystal's relaxation moved far from the starting structure.", "Through its 4 Se, Mn shares edges with 4 Mn, and corners with 4 Mn (Mn–Se–Mn 113°).", "The strongest bonds, judged by their lengths, form layers, and the shortest contact between those is Se–Se at 3.85 Å.", "The crystal lies 53 meV per atom above another structure of this formula, one from the Materials Project in space group P6_3/mmc. That structure has a formation energy of −0.930 eV per atom and 19.5 Å³ per atom, and is listed with 4 atoms in its primitive cell. On its own mesh of k-points, that structure's gap is 1.1 eV in r²SCAN+rVV10 (a full calculation may find another magnetic order, and a gap that differs by about 1 eV). The Materials Project or the COD lists a sample in that space group.", "The band gap is indirect, from R to M. The least direct gap lies at Γ."]}, "run_times": {"relaxation_and_ground_state": ["The learned potential PET-OMat, first guess at the structure, which DFT may not use (4 atoms): 12 s on 4 vCPUs (AMD EPYC).", "r²SCAN+rVV10 single point, 25 runs: from 7 s (4 atoms, 96 k-points, spin-polarised) to 17 s (8 atoms, 256 k-points, spin-polarised, light settings) on 4 vCPUs, summing to 5.0 min.", "r²SCAN+rVV10 single point, 9 runs (spin-polarised, light settings): from 5 s (8 atoms, 288 k-points) to 16 s (16 atoms, 144 k-points) on 16 vCPUs (AMD EPYC), summing to 75 s.", "r²SCAN+rVV10 relaxation, 17 runs (spin-polarised): from 6 s (8 atoms, 100 k-points, 2 steps) to 26 s (16 atoms, 72 k-points, 9 steps) on 16 vCPUs (AMD EPYC), summing to 3.2 min.", "r²SCAN+rVV10 relaxation, 6 runs (4 atoms, spin-polarised): from 10 s (192 k-points, 2 steps) to 35 s (256 k-points, 9 steps) on 4 vCPUs (AMD EPYC), summing to 2.0 min.", "r²SCAN+rVV10 single point with band energies, 3 runs (4 atoms, 512 k-points, spin-polarised): from 17 s (bands at 24 k-points) to 22 s (bands at 88 k-points) on 4 vCPUs (AMD EPYC), summing to 56 s.", "Together these used 1.7 vCPU-hours."]}}